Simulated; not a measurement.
{"formula": "Pd6CuZn", "space_group": "P4/mmm", "property": "electric field gradients and quadrupole couplings", "method": {"name": "r²SCAN", "program": "our DFT code", "known_error": "In our tests on 74 crystals, 83 quadrupole couplings of various elements lay typically 10% from the measured ones, and within 25% four times in five, though small ones can be far off."}, "notes": ["The gradients are for atoms at rest. Vzz is the tensor's principal value of largest size. A coupling is the size of eQVzz/h, for the isotope's tabulated quadrupole moment Q (Stone, IAEA, INDC(NDS)-0833, 2021). A site's number counts its element's sites in the structure's order."], "caution": "Some of these results are doubtful; see the notes after them.", "values": {"sites": {"Pd1": {"Vzz_1e21_V_per_m2": 1.1, "asymmetry": 0.0, "isotope": "105Pd", "quadrupole_coupling_size_MHz": 17.6, "highest_NQR_line_MHz": 5.27}, "Pd2": {"Vzz_1e21_V_per_m2": -1.16, "asymmetry": 0.0, "isotope": "105Pd", "quadrupole_coupling_size_MHz": 18.5, "highest_NQR_line_MHz": 5.55}, "Pd3": {"Vzz_1e21_V_per_m2": 0.52, "asymmetry": 0.15, "isotope": "105Pd", "quadrupole_coupling_size_MHz": 8.27, "highest_NQR_line_MHz": 2.47}, "Cu": {"Vzz_1e21_V_per_m2": -0.12, "asymmetry": 0.0, "Vzz_axis": "along c", "isotope": "63Cu", "quadrupole_coupling_size_MHz": 0.615, "highest_NQR_line_MHz": 0.308}, "Zn": {"Vzz_1e21_V_per_m2": -0.23, "asymmetry": 0.0, "isotope": "67Zn", "quadrupole_coupling_size_MHz": 0.666, "highest_NQR_line_MHz": 0.2}}}, "structure": {"cell": {"a": 3.873, "c": 7.639}, "sites": [["Pd", "1a", 0, 0, 0], ["Pd", "1b", 0, 0, 0.5], ["Pd", "4i", 0, 0.5, 0.2487], ["Cu", "1c", 0.5, 0.5, 0], ["Zn", "1d", 0.5, 0.5, 0.5]], "relaxed_in": "r²SCAN", "starting_structure": "a calculated one from the Alexandria database"}, "ground_state": {"method": "r²SCAN", "program": "our DFT code", "energy_above_hull_meV_per_atom": 25, "magnetic_order": "none"}, "notes_on_the_results": {"notes": ["By Löwdin's projections, Cu's d orbitals hold 9.76 electrons, and dxy + dx²−y² − (dxz + dyz)/2 − dz² is 0.00, with z along the axis of Vzz. These counts move charge from anions to cations, so they compare only between sites with like neighbours, and to about 0.03 electron. A positive imbalance makes Vzz more positive, but uneven p orbitals, which aren't counted, often outweigh it.", "The gradient at Pd1, Pd2 and Pd3 is what is left of large parts that cancel. In our repeats of gradients over 0.3 × 10²¹ V/m² that passed our other checks, our DFT code's and VASP's sizes differed by over a quarter at 3 of 36 sites of Pd and 12 of 55 of Pt.", "At Pd1, Pd2, Pd3 and Zn, a coarser mesh of k-points may change the gradient by up to a quarter, or by 0.04 × 10²¹ V/m² where it is small."]}, "run_times": {"this_property": ["Our DFT code, r²SCAN single point with electric field gradients (8 atoms, 3,388 k-points): 20 s on 16 vCPUs (AMD EPYC).", "Our DFT code, r²SCAN single point with electric field gradients (8 atoms, 1,620 k-points): 38 s on 4 vCPUs (AMD EPYC).", "Our DFT code, r²SCAN single point (8 atoms, 810 k-points): 30 s on 4 vCPUs (AMD EPYC).", "Together these used 9.9 vCPU-minutes."]}}